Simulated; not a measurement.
{"formula": "CaLaNi2", "space_group": "R3m", "property": "Bader charges", "method": {"name": "r²SCAN+rVV10, with Bader's analysis of the density", "program": "our DFT code", "known_error": "In our tests on over 100 crystals, our DFT code's and VASP's mean charges of an element differed by 0.01 e in the median, and by about 0.3 e at most, in perchlorates, where our DFT code's match a calculation with all the electrons."}, "notes": ["A Bader charge is not an oxidation state: in a salt it's usually smaller, and in an alloy it also counts how the atoms share the space.", "Our own script averages the atoms' charges, and gives any maximum of the density on a bond between two like atoms of a non-metal or metalloid to those atoms.", "Electrons between the atoms, as in an electride, count as an atom's unless the density has a maximum there."], "caution": "The crystal's structure or ground state is in some doubt; see the notes after the results.", "values": {"mean_charges_e": {"Ca": 1.19, "La": 0.67, "Ni": -0.93}, "mean_basin_volumes_Å3": {"Ca": 20.0, "La": 39.6, "Ni": 21.2}}, "structure": {"cell": {"a": 4.02, "c": 21.849}, "sites": [["Ca", "3a", 0, 0, 0], ["La", "3a", 0, 0, 0.1699], ["Ni", "3a", 0, 0, 0.4218], ["Ni", "3a", 0, 0, 0.7554]], "relaxed_in": "r²SCAN+rVV10", "starting_structure": "a calculated one from the Alexandria database"}, "ground_state": {"method": "r²SCAN+rVV10", "program": "our DFT code", "energy_above_hull_meV_per_atom": 53, "magnetic_order": "antiferromagnetic", "kind_of_order_is_decided_in_this_method": false}, "notes_on_the_results": {"notes": ["The remaining notes are on the crystal's structure and ground state.", "The magnetic order is undecided, since the lowest states are too close to rank with confidence. DFT often gives a metal weak moments that the real one lacks, so this one's may not be real."]}, "run_times": {"this_property": ["Our DFT code, r²SCAN+rVV10 single point with Bader charges (8 atoms, 1,323 k-points, spin-polarised): 3.4 min on 16 vCPUs (Intel Xeon)."]}}